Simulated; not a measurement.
{"formula": "Ba2MnMoO6", "space_group": "Fm-3m", "property": "magnetocrystalline anisotropy and orbital moments", "method": {"name": "r²SCAN with spin–orbit coupling, in the projected form, by second variation", "program": "dft", "known_error": "On insulators with first-row d³ or high-spin d⁵ ions in our tests, it missed the measured anisotropy by up to 0.35 meV per magnetic atom. On eight of those in the DFT code, second variation missed by up to 0.13 meV, which was half of that crystal's measured value, and gave the wrong sign for one with a tiny anisotropy. r²SCAN has no unique form for spins that can tilt. On 60 random magnets with small cells, in the DFT code but with older PAW data and coarser k-meshes, the spin–orbit part in its multicollinear form, which we trust less, differed from the projected form's by a median of 21%, and had the other sign for 6. In the projected form, second variation came within 10% of self-consistent runs for 56 of the 58 of those that had both."}, "notes": ["In the calculated order, spins are opposed in half of the Mn–Mn pairs at 5.80 Å and in all at 8.20 Å. The real crystal's pattern can be another.", "Spin–orbit coupling is added to the collinear state by second variation. In r²SCAN the spin moments within atomic spheres are Mn ±4.16 μB. This calculation leaves out the U, so its moments and gap differ from the ground state's. Without spin–orbit coupling, and on a rough k-mesh, the gap is about 1.0 eV.", "The anisotropy is for 0 K, and includes the dipolar energy. We haven't tested the orbital moments against measurements.", "The remaining notes are on the crystal's structure and ground state.", "In our tests on oxides of divalent Mn or Ni, the gap in r²SCAN with a U was mostly too narrow, by up to 1.8 eV.", "r²SCAN+U can choose the wrong magnetic order, or give one to a crystal that really has none."], "caution": "Some of these results are doubtful; see the notes after them.", "structure": {"cell": {"a": 8.202}, "sites": [["Ba", "8c", 0.25, 0.25, 0.25], ["Mn", "4a", 0, 0, 0], ["Mo", "4b", 0.5, 0.5, 0.5], ["O", "24e", 0.2653, 0, 0]], "relaxed_in": "r²SCAN+U (U = 1.7 eV on Mn and 2.7 eV on Mo)", "starting_structure": "a measured one from the Crystallography Open Database"}, "values": {"anisotropy_constant_MJ_per_m3": -0.055, "anisotropy_energy_meV_per_magnetic_atom": -0.047, "easy_plane_at_right_angles_to": "[1 1 −1]", "direction_is_clear_of_the_known_error": false, "orbital_moments_μB": {"spins along [1 1 −1]": {"Mn": 0.005}, "spins along [1 −1 0]": {"Mn": 0.005}}}, "ground_state": {"method": "r²SCAN+U", "program": "dft", "energy_above_hull_meV_per_atom": 0, "magnetic_order": "antiferromagnetic"}, "notes_on_the_results": {"notes": ["The spins come out lying in the plane at right angles to [1 1 −1]. Along [1 1 −1] they cost 0.047 meV per magnetic atom more, so K = −0.055 MJ/m³. K is less than semilocal functionals usually miss by in an insulator, so which direction is easier isn't settled. The order has less symmetry than the crystal, and this is for the domain whose spins are reversed by the shortest step along [110] and kept by that along [011].", "In meV per magnetic atom, the energy along [1 −1 0] less that along [1 1 −1] is made of +0.000 from spin–orbit coupling in second variation and −0.047 from the dipolar fields between the atoms (without a sample's shape). Half the change in each element's spin–orbit energy is Ba +0.000, Mn +0.001, Mo −0.002, O +0.000. That splits what two elements cause together equally between them, and would add up to the first part if second order were exact.", "Orbital moments are means over a site's atoms, projected on orthogonalised (Löwdin) atomic orbitals, in second variation, and positive where parallel to the atom's spin.", "The dipolar part is summed over the spin density of the run without spin–orbit coupling. It leaves out each atom's field on itself, taking an atom to be all the points that lie nearest to it.", "In its projected form, r²SCAN sees the spin density only along the direction that is being tested, so a tilt of the spins away from that direction has no exchange field.", "By the DFT code's own check, second variation's spin–orbit part may be off even in sign, through terms of higher order in the coupling or too coarse a k-mesh.", "The finest k-mesh has 512 points, with a smearing of 0.05 eV. The directions are compared by their free energies at that smearing. The PAW data and the cutoff, of 594 eV, are the defaults of the DFT code."]}, "run_times": {"this_property": ["r²SCAN single point, 2 runs (20 atoms, spin-polarised): 46 s (64 k-points) and 48 s (32 k-points) on 4 vCPUs (Intel Xeon).", "NumPy and SciPy, dipolar sum over the spin density: 43 s on 4 vCPUs (Intel Xeon).", "r²SCAN single point with force-theorem magnetic anisotropy, continued from the converged state, 2 runs (20 atoms, 64 k-points, spin-polarised): 3.0 min and 8.3 min (512-point k-mesh for the non-self-consistent bands) on 4 vCPUs (Intel Xeon).", "Together these used 54 vCPU-minutes."]}}